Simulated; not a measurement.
{"series": "AlH3(N(CH3)3)* → AlH3* + N(CH3)3* on γ-TiAl(110)", "what_changes": "the layer that covers the face", "about": "These values are gathered from the members' own records, and the series may have further members that aren't given here. A pair of members is compared in the methods that have both. The methods disagree on it if two put it in opposite orders, each by more than any stated margin, and it's otherwise too close to tell if one is within that margin. Signs are counted likewise. A percentage is null where the mean size is within the margin. Agreement between methods doesn't show that they're right.", "quantities": [{"quantity": "the top above the free molecule, in eV", "methods_and_checks": ["Plane-wave PAW DFT. rev-vdW-DF2 made the structures and vibrations, from starts that learned potentials proposed, and r²SCAN+rVV10, optB88-vdW and RPBE are single points on those structures. optB88-vdW is close kin to rev-vdW-DF2, so their agreement shows little. RPBE has no dispersion, so it binds large fragments too weakly, to the slab and to each other. A star marks what is adsorbed. Energies are electronic, with no zero-point energy unless they say so. PET-MAD ran with D3 dispersion. A covered cell keeps its whole layer, and no barrier to getting through that is counted. Against 15 barriers of small molecules on Ru, Rh, Ir and NiAl, derived from measurements (three are those of functionals that match molecular beams, one of them RPBE), the mean absolute error was 0.41 eV (46% of the mean size) in rev-vdW-DF2, 0.50 (55%) in r²SCAN+rVV10, 0.35 (39%) in optB88-vdW and 0.16 (18%) in RPBE. On average rev-vdW-DF2 put the 7 from the gas 0.56 eV (77%) too low, the 5 splittings on the surface 0.29 eV (31%) too low and the 3 recombinations 0.28 eV (22%) too high. In rev-vdW-DF2, 29 differences between them of over 0.2 eV (0.87 on average) were 58% off, and 86% had the right sign. So rev-vdW-DF2 missed our pass mark (0.2 eV and 25%, with differences under 50% off and 85% right in sign). RPBE met it. Trends between faces are barely tested. No measured case had a halogen, a precursor or a large ligand, or was on Mo or a silicide. That check is of clean faces. Among spectators only two values were checked, water's binding among O on Ru and CO's barrier to burning among O on Rh (with 0.44 of a layer, against the measured 0.5), and the mean absolute error was 0.18 eV (20% of the mean size) in rev-vdW-DF2, 0.33 (37%) in r²SCAN+rVV10, 0.18 (21%) in optB88-vdW and 0.27 (30%) in RPBE. These are too few for a pass."], "members": [{"member": "none", "rev-vdW-DF2": -0.89, "r²SCAN+rVV10": -1.02, "optB88-vdW": -0.85, "RPBE": -0.22}, {"member": "CH3CH(CH3)O*, 5 in the cell, or 3.7 a nm²", "note": "On the lowest proposed path DFT found no saddle, and its start relaxed straight to the products. Its own record lists doubts. ", "r²SCAN+rVV10": 0.11, "optB88-vdW": 0.13, "RPBE": 1.85}, {"member": "N(CH3)2*, 5 in the cell, or 3.7 a nm²", "note": "On the lowest proposed path DFT found no saddle, and its start relaxed straight to the products. Its own record lists doubts. ", "r²SCAN+rVV10": -0.94, "optB88-vdW": -0.81, "RPBE": 0.5}, {"member": "I*, 9 in the cell, or 6.6 a nm²", "note": "On the lowest proposed path DFT found no saddle, and its products relaxed straight back to the reactants. The path may rise further, so the barrier is a lower bound for it. Its own record lists doubts. ", "rev-vdW-DF2": 0.08, "r²SCAN+rVV10": -0.12, "optB88-vdW": 0.21, "RPBE": 1.03}, {"member": "Br*, 10 in the cell, or 7.3 a nm²", "note": "Its own record lists doubts. ", "r²SCAN+rVV10": -1.0, "optB88-vdW": -0.84, "RPBE": 0.26}, {"member": "CH3*, 12 in the cell, or 8.8 a nm²", "note": "On the lowest proposed path DFT couldn't converge this step's saddle, so the barrier is only an estimate, which may be too high or too low. Its own record lists doubts.", "rev-vdW-DF2": -0.8, "r²SCAN+rVV10": -0.95, "optB88-vdW": -0.84, "RPBE": 0.01}, {"member": "Cl*, 12 in the cell, or 8.8 a nm²", "note": "On the lowest proposed path DFT couldn't converge this step's saddle, so the barrier is only an estimate, which may be too high or too low. Its own record lists doubts. ", "r²SCAN+rVV10": -1.03, "optB88-vdW": -0.89, "RPBE": 0.09}, {"member": "Al*, 24 in the cell, or 17.5 a nm²", "rev-vdW-DF2": -0.42, "r²SCAN+rVV10": -0.5, "optB88-vdW": -0.39, "RPBE": 0.29}, {"member": "Ti*, 26 in the cell, or 19.0 a nm²", "note": "Its own record lists doubts. ", "r²SCAN+rVV10": -5.01, "optB88-vdW": -4.41, "RPBE": -3.61}]}]}